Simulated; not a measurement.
{"title": "Selective deposition: binding and first reactions of MoF₆ [molybdenum hexafluoride] on Si₀.₅Ge₀.₅(100)-(2×1), with one H on each dimer atom", "notation": "A star marks what is bound to the surface.", "series": [{"series": "Selective deposition: MoF₆ [molybdenum hexafluoride] on each surface", "what_changes": "the surface"}, {"series": "Selective deposition: each precursor on Si₀.₅Ge₀.₅(100)-(2×1), with one H on each dimer atom", "what_changes": "the precursor"}], "method": {"slab": "The slab was cut from the bulk crystal, with 7 atomic layers and an H-capped back. The lowest 2 layers and their H are held. For this record DFT relaxed all but the 32 held atoms of the slab's 80 (Ge₂₈Si₂₈H₂₄), in a periodic cell of 11.07 by 11.07 Å at 90° (1.22 nm²) that is 30 Å high.", "dft": "Plane-wave PAW DFT in our DFT code, with a cutoff of 570 eV (around which the plane waves fade out), a 2×2 mesh of k-points shifted from Γ by 0.5 and 0.5 of a step, Gaussian smearing of 0.01 eV and a dipole correction. Each gas is one molecule in a box, at the same cutoff. Structures were converged on r²SCAN+rVV10's own forces, to 0.03 eV/Å unless a doubt says otherwise, by our optimiser, in which a learned potential only chooses the next point. Each energy is then a single point with a search for lower electronic states, magnetic ones included. The values in HSE06-D3(BJ), optB88-vdW and rev-vdW-DF2 are such single points on r²SCAN+rVV10's structures, and not those methods' own minima or saddles. VASP 6.6.1 repeated r²SCAN+rVV10's single points, with its own PAW datasets and a cutoff of 600 eV. ωB97M-V was run only where r²SCAN+rVV10 gives the slab a gap of over 1.2 eV in all the states concerned.", "search_for_poses": "Poses of the whole molecule were proposed by the learned potential PET-MAD-S 1.6.0 and another learned potential, from 240 starts and by brief heating. DFT relaxed 6 of the lowest. The bound state is the lowest that stayed whole, of those and of the reactions' own starts, and a lower one may exist.", "search_for_reactions": "The sorts of reaction were chosen by rule, from the molecule's groups and the face's sites. Each was searched with the potential PET-MAD (PET-MAD-S 1.6, learned from r²SCAN without spin), with D3(BJ) added, from many docked starts at a few sites of each kind and from the lowest poses, by climbing from half-made bonds and by driving them. A second search with a learned potential proposed further paths. DFT followed the likeliest paths of the likeliest sorts, going by their tops and by how firmly their products are held. A product is its own path's, where one was joined, and a lower one may lie at another site. A saddle has a negative curvature in DFT, and was followed down on both sides. No barrier was searched for between the gas, the bound state and a path's own start. A lower path, or another reaction altogether, may exist.", "warnings": "The optimiser's points go through the program's interface for dynamics, which can warn of a trajectory's energy whenever the search jumps to an unrelated structure. A real change of electronic state at a given structure shows against its single point, and is then listed as a doubt.", "states": "All of these are r²SCAN+rVV10's, unless a key names another method. An atom's number is its place in the cell, and a bonded neighbour is any atom within about 1.3 times the sum of the covalent radii, which at a saddle can be a mere contact. Energies count from the surface before the step, with any arriving gas far away. An imaginary wavenumber is from DFT's curvature along a direction that the optimiser's model gave, so its size is a lower limit. Bader's charges are left out where their basins were doubtful, and on a slab with covalent bonds between like atoms, where their signs can mislead. Löwdin's are on another scale, and are too positive by the electrons that their orbitals miss, as their mean shows. Atoms' moments are Hirshfeld's. A slab's gap and edges are those of the whole thin slab at its k-points, surface states and underside included, so they aren't the material's own. Those points omit Γ, so they can overstate even the slab's gap, and serve only to compare states. Where a molecule has no bound empty level, its LUMO is a state of its box. The dipole is the whole cell's, and is positive where its positive end is on top. Lists of vibrations hold the other atoms still, and so can give a smaller imaginary one. Positions are those of the molecule and the atoms that hold it, with the vacuum along +z."}, "known_errors": ["This method's transition states missed our check against measurements: r²SCAN+rVV10 put 18 of 19, mostly of small molecules on silicon and metals, lower against the gas than experiments do, and was off by 0.38 eV on average (76% of their mean size, or 3.7 decades in a rate at 250 °C), and rev-vdW-DF2 by 0.30 eV (59%). A second check judged r²SCAN+rVV10's mean errors by pass marks that we fixed beforehand. Its measurements are mostly of small molecules, and its desorptions mostly of weakly bound ones, near 200 K. The 55 free-energy barriers to desorption from metals were 22% off, mostly too high, which passes, but is no better than guessing one value for all (rev-vdW-DF2 was 30% off, mostly too low, and misses). Without Au and Ag r²SCAN+rVV10's error is 32%, which would miss. The 31 on bare oxides and graphite were 18% off, which passes (rev-vdW-DF2 was 29% off, and misses). The 20 prefactors of desorption were 1.5 decades off, mostly too high, which only just passes, but is no better than guessing one value for all. The 16 free-energy barriers to a first reaction on metals were 26% off, mostly too low, which misses (rev-vdW-DF2 was 26% off, mostly too low, and misses). The 14 free-energy barriers to a layer's decomposition on metals were 51% off, mostly too high, which misses, and is no better than guessing one value for all (rev-vdW-DF2 was 50% off, and misses). The worst was four times too high, in a perfect layer that left its fragments no free site, and 3 more layers gave no value. The 10 chances that a precursor reacts at a collision were 4.2 decades off, too high in 8, which misses, and is no better than guessing one value for all (rev-vdW-DF2 was 4.0 decades off, too high in 8, and misses). About half of those references are our estimates from the dose that saturates a face, whereas the calculation is for its best site. The 12 chances that H₂ or CH₄ reacts at a collision with a metal were 1.6 decades off, too high in 12, which passes (rev-vdW-DF2 was 1.0 decades off, too high in 10, and passes). The 43 full layers' densities were 27% off, which misses. On metals the outcome was right for 42 of 43 molecules that react on heating, and 18 of 27 that leave whole, which misses. Another 5 of its slowest cases hadn't ended. No rate was checked for a precursor of Mo, Ru or Hf, on a native oxide, or for any precursor on a layer.", "In r²SCAN+rVV10, 39 bound states moved by 0.02 eV on average (1% of the binding), and by 0.2 eV at most. The tops of 34 fastest reactions moved by 0.11 eV (11% of the barrier): four were lower by 0.1 to 0.5 eV, and three were higher, the worst by 0.8 and 1.2 eV. Once a slower reaction's top fell by 0.5 eV, which made it the fastest. Both searches share their potentials and their rules for sites, so they can miss the same path.", "Outside the rates, energies are electronic ones, extrapolated to no smearing, with no zero-point, thermal or entropy terms and no spin–orbit coupling. They hold for this slab and coverage, and the slab's size wasn't varied for this case.", "The face is one ideal slab, without steps, defects or impurities other than any that its description names, and it carries one such molecule in each cell.", "These are calculated steps on ideal slabs, and no forecast of whether or where a film grows, even where the methods agree. A rule that we built on such steps called 22 of 50 published cases of selective deposition rightly (44%), where always saying “no selectivity” gets 25.", "Our H-terminated SiGe(100) is taken to keep all its H, but a dimer's loss of H₂ costs only 1.7 eV on average in r²SCAN+rVV10. So a hot face has some bare dimers, whose reactions are left out, and can outweigh those that are given."], "doubts": ["The alloy is one random arrangement, with each layer half Ge and every dimer Si–Ge, whereas Ge gathers at a real face.", "Some of these results are doubtful; see the notes after them."], "binding": {"value": {"quantity": "adsorption energy, which is negative where it binds. With its sign turned it's the barrier to desorption, if none lies in the way of adsorption", "eV": {"r²SCAN+rVV10": -0.61, "HSE06-D3(BJ)": -0.58, "optB88-vdW": -0.76, "rev-vdW-DF2": -0.59, "r²SCAN+rVV10 in VASP": -0.61}, "agreement": "The slab's 4 methods with dispersion agree on the sign, and span 0.18 eV, or 30% of r²SCAN+rVV10's value."}, "relaxed_poses_above_the_lowest_in_r²SCAN+rVV10_eV": "0.00 (it reacted), 0.07, 0.07, 0.08, 0.42 (it reacted), 0.45 (it reacted). These are the relaxations' own energies, before any search for a lower magnetic state.", "held_by": "no bond or hydrogen bond, going by distances", "shortest_distances_Å": {"its F to the face's Ge": 3.09}, "its_most_stretched_bond": "Mo–F, by 3%", "states": {"the surface alone": {"bonded_neighbours_Å": {"Ge41": "Si49 2.40, Ge36 2.43, Ge56 2.44, Ge33 2.45", "Ge46": "Si53 2.38, Ge38 2.43, Ge54 2.44, Ge33 2.46"}, "loewdin_charges_e": {"Ge41": -0.01, "Ge46": -0.01, "mean of all atoms": 0.03}, "gap_eV": {"r²SCAN+rVV10": 1.68, "HSE06-D3(BJ)": 2.07}, "band_edges_from_the_vacuum_eV": {"r²SCAN+rVV10": {"highest_filled": -5.06, "lowest_empty": -3.38}, "HSE06-D3(BJ)": {"highest_filled": -5.27, "lowest_empty": -3.2}}, "dipole_e_Å": 0.01}, "the free molecule": {"bonded_neighbours_Å": {"Mo81": "F86 1.83, F87 1.83, F83 1.83, F85 1.83, F84 1.83, F82 1.83", "F82": "Mo81 1.83"}, "loewdin_charges_e": {"Mo81": 2.28, "F82": -0.34, "mean of all atoms": 0.03}, "homo_lumo_gap_eV": {"r²SCAN+rVV10": 4.87, "HSE06-D3(BJ)": 6.23}}, "the bound molecule": {"bonded_neighbours_Å": {"Ge41": "Si49 2.40, Ge36 2.44, Ge56 2.45, Ge33 2.45", "Ge46": "Si53 2.39, Ge38 2.44, Ge54 2.45, Ge33 2.46", "Mo81": "F83 1.84, F86 1.85, F85 1.85, F84 1.85, F87 1.85, F82 1.89", "F82": "Mo81 1.89"}, "loewdin_charges_e": {"Ge41": 0.02, "Ge46": 0.02, "Mo81": 2.19, "F82": -0.45, "mean of all atoms": 0.03}, "moments_muB": {"cell": 0.0, "Mo81": -0.35}, "gap_eV": {"r²SCAN+rVV10": 0.01, "HSE06-D3(BJ)": 0.02}, "dipole_e_Å": -0.68}}, "vibrations": {"method": "r²SCAN+rVV10, harmonic, with imaginary wavenumbers written as negative", "moving_atoms": "F6Mo", "zero_point_energy_less_the_reactants_eV": -0.02, "wavenumbers_per_cm": [707, 697, 688, 645, 564, 450, 288, 279, 258, 254, 245, 202, 141, 134, 117, 57, 55, 36, 35, 26, 25]}, "positions_Å": "Ge33 13.80 5.49 12.65; Ge36 16.59 2.78 12.38; Ge38 11.06 8.32 12.38; Ge41 15.29 4.08 13.98; Ge46 12.35 6.99 13.96; Si49 17.14 5.08 15.14; Si53 10.51 6.05 15.16; Ge54 13.33 8.89 15.15; Ge56 14.32 2.17 15.17; Mo81 13.83 5.54 18.16; F82 13.82 5.55 16.27; F83 13.84 5.54 20.00; F84 12.52 6.84 18.14; F85 15.16 6.83 18.12; F86 12.51 4.25 18.11; F87 15.15 4.24 18.11"}, "notes_on_the_binding": ["HSE06-D3(BJ)'s values are less sure, since the program warned of the bound molecule (gap may close)."], "reactions": [{"sort": "a swap of its F for the hydrogen of the face's Si–H", "equation": "Si–H* + MoF₆ → Si–F* + MoHF₅", "reacting_bonds": {"where_the_path's_search_began": "at a SiH bonded to three Ge", "bonds_to_form": ["Si53–F83", "Mo81–H77"], "bonds_to_break": ["Si53–H77"], "bonds_free_to_break_or_stay": ["Mo81–F83"]}, "outcome": "One saddle was found on the path. DFT relaxed another start at this site to a minimum with the by-product still adsorbed, and that gives the products on the surface. No way to it was joined.", "doubts": ["Some of these results are doubtful; see the notes after them."], "values": [{"quantity": "barrier, from the bound molecule to the highest saddle", "eV": {"r²SCAN+rVV10": 0.87, "HSE06-D3(BJ)": 0.89, "optB88-vdW": 0.96, "rev-vdW-DF2": 0.91, "r²SCAN+rVV10 in VASP": 0.88}, "agreement": "The slab's 4 methods with dispersion span 0.09 eV, or 10% of r²SCAN+rVV10's value."}, {"quantity": "energy of the highest saddle, from the reactants apart", "eV": {"r²SCAN+rVV10": 0.26, "HSE06-D3(BJ)": 0.31, "optB88-vdW": 0.19, "rev-vdW-DF2": 0.32, "r²SCAN+rVV10 in VASP": 0.27}, "agreement": "The slab's 4 methods with dispersion agree on the sign, and span 0.13 eV, or 50% of r²SCAN+rVV10's value."}, {"quantity": "reaction energy with all the products on the surface, from the reactants apart", "eV": {"r²SCAN+rVV10": -0.41, "HSE06-D3(BJ)": -0.57, "optB88-vdW": -0.39, "rev-vdW-DF2": -0.21, "r²SCAN+rVV10 in VASP": -0.39}, "agreement": "The slab's 4 methods with dispersion agree on the sign, and span 0.36 eV, or 88% of r²SCAN+rVV10's value."}, {"quantity": "reaction energy with the by-product in the gas, from the reactants apart", "eV": {"r²SCAN+rVV10": 0.27, "HSE06-D3(BJ)": 0.08, "optB88-vdW": 0.3, "rev-vdW-DF2": 0.3, "r²SCAN+rVV10 in VASP": 0.3}, "agreement": "The slab's 4 methods with dispersion agree on the sign, and span 0.22 eV, or 81% of r²SCAN+rVV10's value."}, {"quantity": "desorption energy of the by-product, which includes the surface's relaxation afterwards, with no barrier searched for", "eV": {"r²SCAN+rVV10": 0.68, "HSE06-D3(BJ)": 0.65, "optB88-vdW": 0.69, "rev-vdW-DF2": 0.51, "r²SCAN+rVV10 in VASP": 0.68}, "agreement": "The slab's 4 methods with dispersion agree on the sign, and span 0.18 eV, or 26% of r²SCAN+rVV10's value."}], "notes": ["Where two minima follow each other on the path, the saddle between them wasn't located. They can differ in conformation or in bonding.", "HSE06-D3(BJ)'s values are less sure, since the program warned of intermediate 1 and the products together on the surface (gap may close, dispersion reference change)."], "states": [{"state": "the path's start", "is": "a minimum", "energy_eV": -0.49, "lengths_Å": {"Si53–F83": 3.02, "Mo81–H77": 3.57, "Si53–H77": 1.49, "Mo81–F83": 1.89}}, {"state": "intermediate 1", "is": "a minimum", "energy_eV": -0.61, "lengths_Å": {"Si53–F83": 3.69, "Mo81–H77": 3.43, "Si53–H77": 1.48, "Mo81–F83": 1.85}, "bonded_neighbours_Å": {"Si53": "H77 1.48, Ge46 2.39, Ge45 2.40, Ge50 2.44", "H77": "Si53 1.48", "Mo81": "F86 1.84, F87 1.85, F84 1.85, F83 1.85, F82 1.85, F85 1.89", "F83": "Mo81 1.85"}, "loewdin_charges_e": {"Si53": 0.25, "H77": -0.03, "Mo81": 2.19, "F83": -0.39, "mean of all atoms": 0.03}, "moments_muB": {"cell": 0.0, "Mo81": 0.35}, "gap_eV": {"r²SCAN+rVV10": 0.01, "HSE06-D3(BJ)": 0.02}, "dipole_e_Å": -0.67}, {"state": "the saddle", "is": "a saddle", "energy_eV": 0.26, "lengths_Å": {"Si53–F83": 2.14, "Mo81–H77": 1.9, "Si53–H77": 1.57, "Mo81–F83": 2.01}, "angles_deg": {"H77–Si53–F83": 70, "Mo81–F83–Si53": 96, "Si53–H77–Mo81": 126, "F83–Mo81–H77": 68}, "imaginary_wavenumber_per_cm": 163, "bonded_neighbours_Å": {"Si53": "H77 1.57, F83 2.14, Ge46 2.36, Ge45 2.44, Ge50 2.45", "H77": "Si53 1.57, Mo81 1.90", "Mo81": "F87 1.84, F82 1.84, F86 1.85, F85 1.85, F84 1.87, F83 2.01, H77 1.90", "F83": "Mo81 2.01, Si53 2.14"}, "loewdin_charges_e": {"Si53": 0.46, "H77": -0.09, "Mo81": 2.14, "F83": -0.46, "mean of all atoms": 0.03}, "gap_eV": {"r²SCAN+rVV10": 0.2, "HSE06-D3(BJ)": 0.51}, "dipole_e_Å": -0.52}, {"state": "the path's end", "is": "a minimum", "energy_eV": -0.26, "lengths_Å": {"Si53–F83": 1.65, "Mo81–H77": 1.69, "Si53–H77": 2.96, "Mo81–F83": 2.42}, "bonded_neighbours_Å": {"Si53": "F83 1.65, Ge46 2.38, Ge45 2.39, Ge50 2.43", "H77": "Mo81 1.69", "Mo81": "H77 1.69, F86 1.84, F82 1.84, F87 1.85, F85 1.86, F84 1.86, F83 2.42", "F83": "Si53 1.65, Mo81 2.42"}, "loewdin_charges_e": {"Si53": 0.69, "H77": -0.09, "Mo81": 2.05, "F83": -0.45, "mean of all atoms": 0.03}, "gap_eV": {"r²SCAN+rVV10": 0.14, "HSE06-D3(BJ)": 0.67}, "dipole_e_Å": -0.44}, {"state": "the surface after the step", "is": "a minimum", "lengths_Å": {"Si53–F83": 1.61}, "bonded_neighbours_Å": {"Si53": "F83 1.61, Ge46 2.38, Ge45 2.39, Ge50 2.45", "F83": "Si53 1.61"}, "loewdin_charges_e": {"Si53": 0.76, "F83": -0.47, "mean of all atoms": 0.03}, "gap_eV": {"r²SCAN+rVV10": 1.64, "HSE06-D3(BJ)": 2.03}, "band_edges_from_the_vacuum_eV": {"r²SCAN+rVV10": {"highest_filled": -5.23, "lowest_empty": -3.59}, "HSE06-D3(BJ)": {"highest_filled": -5.45, "lowest_empty": -3.41}}, "dipole_e_Å": -0.1}, {"state": "the leaving gas", "is": "a molecule of MoHF₅", "lengths_Å": {"Mo81–H77": 1.67}, "bonded_neighbours_Å": {"H77": "Mo81 1.67", "Mo81": "H77 1.67, F86 1.83, F87 1.84, F82 1.84, F85 1.84, F84 1.84"}, "loewdin_charges_e": {"H77": -0.04, "Mo81": 2.06, "mean of all atoms": 0.03}, "homo_lumo_gap_eV": {"r²SCAN+rVV10": 3.31, "HSE06-D3(BJ)": 4.54}}, {"state": "the products together on the surface", "bonded_neighbours_Å": {"Si53": "F83 1.63, Ge46 2.38, Ge45 2.39, Ge50 2.44", "H77": "Mo81 1.66", "Mo81": "H77 1.66, F86 1.84, F82 1.85, F84 1.85, F87 1.87, F85 1.87", "F83": "Si53 1.63"}, "loewdin_charges_e": {"Si53": 0.74, "H77": -0.01, "Mo81": 1.99, "F83": -0.47, "mean of all atoms": 0.03}, "gap_eV": {"r²SCAN+rVV10": 0.19, "HSE06-D3(BJ)": 0.62}, "dipole_e_Å": -0.36}], "vibrations_at_its_top": {"method": "r²SCAN+rVV10, harmonic, with imaginary wavenumbers written as negative", "moving_atoms": "HF6MoSi", "zero_point_energy_less_the_reactants_eV": 0.03, "wavenumbers_per_cm": [1810, 1210, 732, 705, 700, 666, 623, 571, 464, 386, 372, 348, 344, 327, 311, 291, 273, 241, 216, 132, 91, 77, 67, 37, 23, 15, -156]}, "positions_Å": {"the saddle": "Ge45 9.62 4.24 13.83; Ge46 12.39 7.00 13.89; Ge50 8.76 7.79 15.14; Si53 10.55 6.12 15.08; H77 10.92 5.04 16.15; Mo81 11.65 5.39 17.87; F82 12.83 4.64 19.07; F83 11.25 7.08 16.86; F84 11.37 3.57 17.56; F85 13.13 5.50 16.76; F86 9.83 5.33 18.18; F87 11.66 6.71 19.16", "the surface after the step": "Ge45 9.63 4.23 13.85; Ge46 12.37 6.99 13.93; Ge50 8.79 7.79 15.12; Si53 10.52 6.06 15.11; F83 10.88 5.63 16.62"}, "notes_on_the_results": {"doubts": ["A lower electronic state turned up at the path's start and intermediate 1, and was relaxed there. The path itself was followed in a higher one."]}}, {"sort": "scission of its Mo–F bond", "equation": "MoF₆ → MoF₅* + F*, opening one of the face's Si–Ge bonds", "outcome": "DFT joined no sound path from the reactants to the product. Nor did it find a saddle near the proposed top.", "doubts": ["Some of these results are doubtful; see the notes after them."], "values": [{"quantity": "barrier, from the bound molecule to the constrained top", "eV": {"r²SCAN+rVV10": 0.78, "HSE06-D3(BJ)": 0.44, "optB88-vdW": 0.98, "rev-vdW-DF2": 1.0, "r²SCAN+rVV10 in VASP": 0.8}, "agreement": "The slab's 4 methods with dispersion span 0.56 eV, or 72% of r²SCAN+rVV10's value."}, {"quantity": "energy of the constrained top, from the reactants apart", "eV": {"r²SCAN+rVV10": 0.17, "HSE06-D3(BJ)": -0.15, "optB88-vdW": 0.21, "rev-vdW-DF2": 0.41, "r²SCAN+rVV10 in VASP": 0.19}, "agreement": "The slab's 4 methods with dispersion disagree on the sign, and span 0.56 eV, or 329% of r²SCAN+rVV10's value."}, {"quantity": "reaction energy with all the products on the surface, from the reactants apart", "eV": {"r²SCAN+rVV10": -0.55, "HSE06-D3(BJ)": -0.72, "optB88-vdW": -0.65, "rev-vdW-DF2": -0.44, "r²SCAN+rVV10 in VASP": -0.54}, "agreement": "The slab's 4 methods with dispersion agree on the sign, and span 0.28 eV, or 51% of r²SCAN+rVV10's value."}], "notes": ["Where two minima follow each other on the path, the saddle between them wasn't located. They can differ in conformation or in bonding.", "HSE06-D3(BJ)'s values are less sure, since the program warned of the path's start and the path's end (gap may close, unstable filling, dispersion reference change)."], "states": [{"state": "the constrained top", "lengths_Å": {"Mo81–Ge50": 4.15, "F83–Si53": 1.8, "Mo81–F83": 2.09, "Ge50–Si53": 2.93}, "bonded_neighbours_Å": {"Ge50": "H74 1.53, Si47 2.39, Si42 2.40, Si53 2.93", "Si53": "H77 1.50, F83 1.80, Ge46 2.37, Ge45 2.41, Ge50 2.93", "Mo81": "F84 1.82, F82 1.84, F87 1.84, F86 1.87, F85 1.91, F83 2.09", "F83": "Si53 1.80, Mo81 2.09"}, "loewdin_charges_e": {"Ge50": 0.09, "Si53": 0.59, "Mo81": 2.09, "F83": -0.45, "mean of all atoms": 0.03}, "moments_muB": {"cell": 0.0, "Mo81": 0.76, "Ge50": -0.34}, "gap_eV": {"r²SCAN+rVV10": 0.42, "HSE06-D3(BJ)": 0.76}, "dipole_e_Å": -0.7}, {"state": "the path's end", "is": "a minimum", "energy_eV": -0.55, "lengths_Å": {"Mo81–Ge50": 2.55, "F83–Si53": 1.61, "Mo81–F83": 3.62, "Ge50–Si53": 3.98}, "bonded_neighbours_Å": {"Ge50": "H74 1.65, Si47 2.38, Si42 2.39, Mo81 2.55", "Si53": "H77 1.49, F83 1.61, Ge45 2.37, Ge46 2.38", "Mo81": "F86 1.84, F87 1.86, F85 1.87, F82 1.88, F84 1.89, H74 2.05, Ge50 2.55", "F83": "Si53 1.61"}, "loewdin_charges_e": {"Ge50": 0.14, "Si53": 0.84, "Mo81": 1.93, "F83": -0.47, "mean of all atoms": 0.03}, "gap_eV": {"r²SCAN+rVV10": 0.71, "HSE06-D3(BJ)": 1.43}, "dipole_e_Å": -0.7, "other_bonds_since_the_reactants": "H74–Mo81 formed"}], "notes_on_the_results": {"doubts": ["Its top is no saddle, but a structure on the way that stands in for one, so it's rough.", "A lower electronic state turned up at the path's start, intermediate 1 and intermediate 2, and was relaxed there. The path itself was followed in a higher one.", "The total spin changes between saddle 1 and intermediate 1. The crossing between the spin states wasn't calculated, and may lie higher or slow the step.", "The total spin changes between saddle 2 and intermediate 3. The crossing between the spin states wasn't calculated, and may lie higher or slow the step.", "The single point of saddle 1, whose energy is the one used, lies 0.37 eV below the run that made its structure, so the two are probably in different electronic states.", "The single point of saddle 2, whose energy is the one used, lies 0.65 eV below the run that made its structure, so the two are probably in different electronic states."]}}, {"sort": "a swap of its F for the hydrogen of the face's Ge–H", "equation": "Ge–H* + MoF₆ → Ge–F* + MoHF₅", "reacting_bonds": {"where_the_path's_search_began": "at a GeH bonded to two Ge and one Si", "bonds_to_form": ["Ge52–F82", "Mo81–H76"], "bonds_to_break": ["Ge52–H76"], "bonds_free_to_break_or_stay": ["Mo81–F82"]}, "outcome": "One saddle was found on the path.", "doubts": ["Some of these results are doubtful; see the notes after them."], "values": [{"quantity": "barrier, from the bound molecule to the highest saddle", "eV": {"r²SCAN+rVV10": 0.96, "HSE06-D3(BJ)": 0.94, "optB88-vdW": 1.02, "rev-vdW-DF2": 1.0, "r²SCAN+rVV10 in VASP": 0.96}, "agreement": "The slab's 4 methods with dispersion span 0.08 eV, or 8% of r²SCAN+rVV10's value."}, {"quantity": "energy of the highest saddle, from the reactants apart", "eV": {"r²SCAN+rVV10": 0.35, "HSE06-D3(BJ)": 0.35, "optB88-vdW": 0.26, "rev-vdW-DF2": 0.42, "r²SCAN+rVV10 in VASP": 0.35}, "agreement": "The slab's 4 methods with dispersion agree on the sign, and span 0.16 eV, or 46% of r²SCAN+rVV10's value."}, {"quantity": "reaction energy with all the products on the surface, from the reactants apart", "eV": {"r²SCAN+rVV10": 0.13, "HSE06-D3(BJ)": 0.01, "optB88-vdW": 0.11, "rev-vdW-DF2": 0.27, "r²SCAN+rVV10 in VASP": 0.14}, "agreement": "The slab's 4 methods with dispersion agree on the sign, and span 0.26 eV, or 200% of r²SCAN+rVV10's value."}, {"quantity": "reaction energy with the by-product in the gas, from the reactants apart", "eV": {"r²SCAN+rVV10": 0.94, "HSE06-D3(BJ)": 0.74, "optB88-vdW": 0.91, "rev-vdW-DF2": 0.91, "r²SCAN+rVV10 in VASP": 0.97}, "agreement": "The slab's 4 methods with dispersion agree on the sign, and span 0.20 eV, or 21% of r²SCAN+rVV10's value."}, {"quantity": "desorption energy of the by-product, which includes the surface's relaxation afterwards, with no barrier searched for", "eV": {"r²SCAN+rVV10": 0.81, "HSE06-D3(BJ)": 0.73, "optB88-vdW": 0.8, "rev-vdW-DF2": 0.64, "r²SCAN+rVV10 in VASP": 0.83}, "agreement": "The slab's 4 methods with dispersion agree on the sign, and span 0.17 eV, or 21% of r²SCAN+rVV10's value."}], "notes": ["Where two minima follow each other on the path, the saddle between them wasn't located. They can differ in conformation or in bonding.", "HSE06-D3(BJ)'s values are less sure, since the program warned of the path's start (gap may close)."], "states": [{"state": "the saddle", "is": "a saddle", "energy_eV": 0.35, "lengths_Å": {"Ge52–F82": 2.14, "Mo81–H76": 1.79, "Ge52–H76": 1.71, "Mo81–F82": 2.07}, "angles_deg": {"H76–Ge52–F82": 66, "Mo81–F82–Ge52": 98, "Ge52–H76–Mo81": 130, "F82–Mo81–H76": 66}, "imaginary_wavenumber_per_cm": 96, "bonded_neighbours_Å": {"Ge52": "H76 1.71, F82 2.14, Ge44 2.42, Ge45 2.50, Si49 2.46", "H76": "Ge52 1.71, Mo81 1.79", "Mo81": "H76 1.79, F84 1.84, F85 1.85, F83 1.85, F86 1.86, F87 1.89, F82 2.07", "F82": "Mo81 2.07, Ge52 2.14"}, "loewdin_charges_e": {"Ge52": 0.36, "H76": -0.07, "Mo81": 2.1, "F82": -0.47, "mean of all atoms": 0.03}, "gap_eV": {"r²SCAN+rVV10": 0.49, "HSE06-D3(BJ)": 1.02}, "dipole_e_Å": -0.6}, {"state": "the path's end", "is": "a minimum", "energy_eV": 0.13, "lengths_Å": {"Ge52–F82": 1.85, "Mo81–H76": 1.69, "Ge52–H76": 2.76, "Mo81–F82": 2.22}, "bonded_neighbours_Å": {"Ge52": "F82 1.85, Ge44 2.43, Ge45 2.44, Si49 2.44", "H76": "Mo81 1.69", "Mo81": "H76 1.69, F85 1.84, F83 1.85, F84 1.85, F86 1.87, F87 1.87, F82 2.22", "F82": "Ge52 1.85, Mo81 2.22"}, "loewdin_charges_e": {"Ge52": 0.47, "H76": -0.1, "Mo81": 2.05, "F82": -0.44, "mean of all atoms": 0.03}, "gap_eV": {"r²SCAN+rVV10": 0.56, "HSE06-D3(BJ)": 1.15}, "dipole_e_Å": -0.62}, {"state": "the surface after the step", "is": "a minimum", "lengths_Å": {"Ge52–F82": 1.76}, "bonded_neighbours_Å": {"Ge52": "F82 1.76, Ge44 2.44, Ge45 2.45, Si49 2.46", "F82": "Ge52 1.76"}, "loewdin_charges_e": {"Ge52": 0.58, "F82": -0.49, "mean of all atoms": 0.03}, "gap_eV": {"r²SCAN+rVV10": 1.64, "HSE06-D3(BJ)": 2.04}, "band_edges_from_the_vacuum_eV": {"r²SCAN+rVV10": {"highest_filled": -5.37, "lowest_empty": -3.73}, "HSE06-D3(BJ)": {"highest_filled": -5.6, "lowest_empty": -3.56}}, "dipole_e_Å": -0.21}], "notes_on_the_results": {"doubts": ["Intermediate 1 lies 0.53 eV above the path's start. No path up to it was converged, so a higher saddle may lie there.", "A lower electronic state turned up at the path's start, and was relaxed there. The path itself was followed in a higher one."]}}, {"sort": "exchange of its F with the face's Si–H", "equation": "Si–H* + MoF₆ → Si–MoF₅* + HF", "outcome": "DFT joined no sound path from the reactants to the product. A further search near the proposed top found a saddle.", "doubts": ["Some of these results are doubtful; see the notes after them."], "values": [{"quantity": "barrier, from the bound molecule to the highest saddle", "eV": {"r²SCAN+rVV10": 1.11, "HSE06-D3(BJ)": 0.7, "optB88-vdW": 1.31, "rev-vdW-DF2": 1.28, "r²SCAN+rVV10 in VASP": 1.13}, "agreement": "The slab's 4 methods with dispersion span 0.61 eV, or 55% of r²SCAN+rVV10's value."}, {"quantity": "energy of the highest saddle, from the reactants apart", "eV": {"r²SCAN+rVV10": 0.5, "HSE06-D3(BJ)": 0.12, "optB88-vdW": 0.55, "rev-vdW-DF2": 0.69, "r²SCAN+rVV10 in VASP": 0.52}, "agreement": "The slab's 4 methods with dispersion agree on the sign, and span 0.57 eV, or 114% of r²SCAN+rVV10's value."}, {"quantity": "reaction energy with the by-product in the gas, from the reactants apart", "eV": {"r²SCAN+rVV10": 0.38, "HSE06-D3(BJ)": -0.07, "optB88-vdW": 0.31, "rev-vdW-DF2": 0.4, "r²SCAN+rVV10 in VASP": 0.39}, "agreement": "The slab's 4 methods with dispersion disagree on the sign, and span 0.47 eV, or 124% of r²SCAN+rVV10's value."}], "states": [{"state": "the saddle", "lengths_Å": {"H73–F83": 1.18, "Mo81–Si49": 3.5, "Si49–H73": 2.86, "Mo81–F83": 2.17}, "imaginary_wavenumber_per_cm": 784, "bonded_neighbours_Å": {"Si49": "F85 1.68, Si42 2.36, Ge41 2.40, Ge52 2.43", "H73": "F83 1.18, Mo81 1.82", "Mo81": "H73 1.82, F84 1.82, F87 1.84, F86 1.84, F82 1.86, F83 2.17, F85 2.23", "F83": "H73 1.18, Mo81 2.17"}, "loewdin_charges_e": {"Si49": 0.62, "H73": 0.24, "Mo81": 1.86, "F83": -0.44, "mean of all atoms": 0.03}, "gap_eV": {"r²SCAN+rVV10": 0.71, "HSE06-D3(BJ)": 1.47}, "dipole_e_Å": -0.47}, {"state": "the surface after the step", "is": "a minimum", "lengths_Å": {"Mo81–Si49": 2.54}, "bonded_neighbours_Å": {"Si49": "Si42 2.34, Ge41 2.42, Ge52 2.43, Mo81 2.54", "Mo81": "F82 1.85, F87 1.86, F85 1.86, F86 1.87, F84 1.89, Si49 2.54"}, "loewdin_charges_e": {"Si49": 0.12, "Mo81": 1.92, "mean of all atoms": 0.03}, "gap_eV": {"r²SCAN+rVV10": 0.39, "HSE06-D3(BJ)": 0.94}, "band_edges_from_the_vacuum_eV": {"r²SCAN+rVV10": {"highest_filled": -5.65, "lowest_empty": -5.26}, "HSE06-D3(BJ)": {"highest_filled": -5.89, "lowest_empty": -4.95}}, "dipole_e_Å": -0.38}], "notes_on_the_results": {"doubts": ["Its saddle is that of one stage of the reaction, and wasn't joined to the reactants and the product, so a higher one may lie on the way.", "The single point of the saddle has a force of 0.28 eV/Å, where the run that made its structure had 0.03."]}}, {"sort": "exchange of its F with the face's Ge–H", "equation": "Ge–H* + MoF₆ → Ge–MoF₅* + HF", "reacting_bonds": {"where_the_path's_search_began": "at a GeH bonded to two Ge and one Si, with that group's own hydrogen", "bonds_to_form": ["H76–F82", "Mo81–Ge52"], "bonds_to_break": ["Ge52–H76"], "bonds_free_to_break_or_stay": ["Mo81–F82"]}, "outcome": "One saddle was found on the path.", "doubts": ["Some of these results are doubtful; see the notes after them."], "values": [{"quantity": "barrier, from the bound molecule to the highest saddle", "eV": {"r²SCAN+rVV10": 1.44, "HSE06-D3(BJ)": 1.43, "optB88-vdW": 1.52, "rev-vdW-DF2": 1.46, "r²SCAN+rVV10 in VASP": 1.44}, "agreement": "The slab's 4 methods with dispersion span 0.09 eV, or 6% of r²SCAN+rVV10's value."}, {"quantity": "energy of the highest saddle, from the reactants apart", "eV": {"r²SCAN+rVV10": 0.83, "HSE06-D3(BJ)": 0.84, "optB88-vdW": 0.76, "rev-vdW-DF2": 0.87, "r²SCAN+rVV10 in VASP": 0.83}, "agreement": "The slab's 4 methods with dispersion agree on the sign, and span 0.11 eV, or 13% of r²SCAN+rVV10's value."}, {"quantity": "reaction energy with all the products on the surface, from the reactants apart", "eV": {"r²SCAN+rVV10": 0.02, "HSE06-D3(BJ)": -0.29, "optB88-vdW": 0.01, "rev-vdW-DF2": 0.16, "r²SCAN+rVV10 in VASP": 0.02}, "agreement": "The slab's 4 methods with dispersion disagree on the sign, and span 0.45 eV."}, {"quantity": "reaction energy with the by-product in the gas, from the reactants apart", "eV": {"r²SCAN+rVV10": 0.26, "HSE06-D3(BJ)": -0.16, "optB88-vdW": 0.16, "rev-vdW-DF2": 0.26, "r²SCAN+rVV10 in VASP": 0.25}, "agreement": "The slab's 4 methods with dispersion disagree on the sign, and span 0.42 eV, or 162% of r²SCAN+rVV10's value."}, {"quantity": "desorption energy of the by-product, which includes the surface's relaxation afterwards, with no barrier searched for", "eV": {"r²SCAN+rVV10": 0.23, "HSE06-D3(BJ)": 0.13, "optB88-vdW": 0.14, "rev-vdW-DF2": 0.1, "r²SCAN+rVV10 in VASP": 0.23}, "agreement": "The slab's 4 methods with dispersion agree on the sign, and span 0.13 eV, or 57% of r²SCAN+rVV10's value."}], "notes": ["Where two minima follow each other on the path, the saddle between them wasn't located. They can differ in conformation or in bonding.", "HSE06-D3(BJ)'s values are less sure, since the program warned of the path's start (unstable filling)."], "states": [{"state": "the saddle", "is": "a saddle", "energy_eV": 0.83, "lengths_Å": {"H76–F82": 1.24, "Mo81–Ge52": 3.1, "Ge52–H76": 1.78, "Mo81–F82": 2.1}, "angles_deg": {"Ge52–H76–F82": 172, "Mo81–F82–H76": 68, "H76–Ge52–Mo81": 38, "F82–Mo81–Ge52": 68}, "imaginary_wavenumber_per_cm": 896, "bonded_neighbours_Å": {"Ge52": "H76 1.78, Ge45 2.43, Ge44 2.43, Si49 2.47, Mo81 3.10", "H76": "F82 1.24, Ge52 1.78, Mo81 2.01", "Mo81": "F85 1.83, F87 1.84, F83 1.84, F84 1.85, F86 1.90, F82 2.10, H76 2.01, Ge52 3.10", "F82": "H76 1.24, Mo81 2.10"}, "loewdin_charges_e": {"Ge52": 0.04, "H76": 0.2, "Mo81": 2.08, "F82": -0.43, "mean of all atoms": 0.03}, "gap_eV": {"r²SCAN+rVV10": 0.23, "HSE06-D3(BJ)": 0.73}, "dipole_e_Å": -0.5}, {"state": "the path's end", "is": "a minimum", "energy_eV": 0.02, "lengths_Å": {"H76–F82": 0.93, "Mo81–Ge52": 2.64, "Ge52–H76": 3.26, "Mo81–F82": 2.82}, "bonded_neighbours_Å": {"Ge52": "Ge44 2.43, Ge45 2.46, Si49 2.45, Mo81 2.64", "H76": "F82 0.93", "Mo81": "F83 1.84, F84 1.85, F85 1.85, F87 1.88, F86 1.89, Ge52 2.64", "F82": "H76 0.93"}, "loewdin_charges_e": {"Ge52": 0.03, "H76": 0.51, "Mo81": 1.95, "F82": -0.43, "mean of all atoms": 0.03}, "gap_eV": {"r²SCAN+rVV10": 0.3, "HSE06-D3(BJ)": 0.91}, "dipole_e_Å": -0.34}, {"state": "the surface after the step", "is": "a minimum", "lengths_Å": {"Mo81–Ge52": 2.6}, "bonded_neighbours_Å": {"Ge52": "Ge44 2.43, Ge45 2.48, Si49 2.44, Mo81 2.60", "Mo81": "F85 1.85, F83 1.85, F84 1.86, F87 1.87, F86 1.87, Ge52 2.60"}, "loewdin_charges_e": {"Ge52": 0.01, "Mo81": 1.94, "mean of all atoms": 0.03}, "gap_eV": {"r²SCAN+rVV10": 0.37, "HSE06-D3(BJ)": 0.92}, "band_edges_from_the_vacuum_eV": {"r²SCAN+rVV10": {"highest_filled": -5.72, "lowest_empty": -5.35}, "HSE06-D3(BJ)": {"highest_filled": -5.96, "lowest_empty": -5.04}}, "dipole_e_Å": -0.43}], "notes_on_the_results": {"doubts": ["Intermediate 1 lies 0.45 eV above the path's start. No path up to it was converged, so a higher saddle may lie there.", "A lower electronic state turned up at the path's start, and was relaxed there. The path itself was followed in a higher one.", "The single point of intermediate 1 has a force of 0.14 eV/Å, where the run that made its structure had 0.02."]}}], "other_sorts_that_were_searched": [{"sort": "a reaction in which the face's Si–Si bond parts", "equation": "MoF₆ → MoF₆*, with new covalent bonds", "outcome": "In DFT its product fell back, with no barrier."}], "rates": {"about": "Rates are by transition-state theory, from each named method's energies on r²SCAN+rVV10's structures, with a value for each temperature. The spread is the range of the methods' logarithms. rev-vdW-DF2 and optB88-vdW are close kin, so their agreement shows little. Gases are ideal, with their translation, rigid rotation, symmetry number and spin. Calculated vibrations are r²SCAN+rVV10's harmonic ones, of the whole molecule and of the surface's light atoms that it engages. A small imaginary one counts as real, and any under 50 cm⁻¹ is raised to that. Estimated vibrations come from a rule of ours, which turns a gas's rigid motions into soft vibrations and is fitted to calculated ones, so their prefactors are only typical ones. On 919 calculated states, most of them outside that fit, it misses the free energy's thermal part by 12% on average (about 13-fold in a rate at 280 °C), and by far more with bulky ligands, so it's shifted to match a like calculated state where there is one. Every site is taken to cover 0.2 nm², to match the calculated one, to ignore its neighbours and to trap each molecule that strikes it while it's empty. Desorption follows from that by detailed balance. “At once” marks a constant over kT/h, about 10¹³ s⁻¹, where this theory fails and no spread is given. A reaction's rate is how fast an unreacted site is converted for good, if that were its only reaction. A product can fall back until its by-product leaves, or until a further step uses it up, which is assumed to take a second. Only the time that a site spends unreacted is counted, so a rate can exceed that step's. The rate includes the wait for a molecule, so it can't exceed the collisions, and methods that all reach that limit may still differ on the barrier. Tunnelling, other conformers and a weakly bound molecule's free gliding are left out, so the spread isn't the whole error. These are single steps on an ideal face, and not rates of growth.", "celsius": [150, 250, 350, 450], "gas_pressure_Pa": 10, "log10_collisions_with_a_site_per_second": [4.2, 4.2, 4.2, 4.1], "the_whole_molecule": {"vibrations": "calculated", "entropy_of_adsorption_J_per_mol_K_at_250_C_and_1_bar": -131, "desorption": {"log10_prefactor_per_second_at_250_C": 14.8, "arrhenius_activation_energy_eV_at_250_C": {"r²SCAN+rVV10": 0.52, "rev-vdW-DF2": 0.49, "optB88-vdW": 0.67, "HSE06-D3(BJ)": 0.49}, "log10_rate_constant_per_second": {"r²SCAN+rVV10": [8.6, 9.8, 10.6, 11.2], "rev-vdW-DF2": [8.9, 10.1, 10.8, 11.3], "optB88-vdW": [6.9, 8.4, 9.4, 10.1], "HSE06-D3(BJ)": [9.0, 10.1, 10.9, 11.4], "spread": [2.1, 1.7, 1.5, 1.3]}}, "log10_share_of_sites_taken_if_it_did_not_react": {"r²SCAN+rVV10": [-4.4, -5.6, -6.5, -7.0], "rev-vdW-DF2": [-4.7, -5.9, -6.7, -7.2], "optB88-vdW": [-2.6, -4.2, -5.3, -6.0], "HSE06-D3(BJ)": [-4.7, -5.9, -6.7, -7.2], "spread": [2.1, 1.7, 1.4, 1.2]}}, "reactions": [{"equation": "Si–H* + MoF₆ → Si–F* + MoHF₅", "vibrations": "calculated", "over_its_transition_state_from_the_bound_molecule": {"log10_prefactor_per_second_at_250_C": 11.0, "arrhenius_activation_energy_eV_at_250_C": {"r²SCAN+rVV10": 0.89, "rev-vdW-DF2": 0.93, "optB88-vdW": 0.97, "HSE06-D3(BJ)": 0.91}, "log10_rate_constant_per_second": {"r²SCAN+rVV10": [0.4, 2.5, 3.8, 4.8], "rev-vdW-DF2": [0.0, 2.1, 3.5, 4.6], "optB88-vdW": [-0.5, 1.7, 3.2, 4.2], "HSE06-D3(BJ)": [0.2, 2.3, 3.7, 4.7], "spread": [0.9, 0.8, 0.6, 0.6]}}, "log10_reverse_rate_constant_per_second": {"r²SCAN+rVV10": [4.8, 6.3, 7.3, 8.0], "rev-vdW-DF2": [6.3, 7.5, 8.3, 8.9], "optB88-vdW": [5.7, 7.0, 7.9, 8.6], "HSE06-D3(BJ)": [2.3, 4.2, 5.6, 6.5], "spread": [4.0, 3.3, 2.7, 2.4]}, "desorption_of_its_by_product": {"log10_prefactor_per_second_at_250_C": 17.4, "arrhenius_activation_energy_eV_at_250_C": {"r²SCAN+rVV10": 0.57, "optB88-vdW": 0.58, "HSE06-D3(BJ)": 0.54}, "log10_rate_constant_per_second": {"r²SCAN+rVV10": [10.7, 12.0, 12.8, "at once"], "rev-vdW-DF2": [12.6, "at once", "at once", "at once"], "optB88-vdW": [10.5, 11.8, 12.7, "at once"], "HSE06-D3(BJ)": [10.9, 12.2, 13.0, "at once"], "spread": [2.1, null, null, null]}}, "log10_chance_that_a_colliding_molecule_reacts_before_it_leaves": {"r²SCAN+rVV10": [-8.2, -7.4, -6.8, -6.3], "rev-vdW-DF2": [-9.0, -8.0, -7.3, -6.8], "optB88-vdW": [-7.4, -6.7, -6.2, -5.9], "HSE06-D3(BJ)": [-7.9, -7.2, -6.7]}, "log10_rate_per_site_per_second_if_it_were_the_only_reaction": {"r²SCAN+rVV10": [-3.9, -3.2, -2.6, -2.2], "rev-vdW-DF2": [-4.7, -3.8, -3.2, -2.7], "optB88-vdW": [-3.2, -2.5, -2.1, -1.7], "HSE06-D3(BJ)": [-4.6, -3.7, -3.0, -2.6], "spread": [1.5, 1.3, 1.1, 1.0]}}, {"equation": "MoF₆ → MoF₅* + F*, opening one of the face's Si–Ge bonds", "note": "A constrained structure stands in for its transition state, so its rate is rough. By r²SCAN+rVV10 at 150 °C its product mostly falls back, so its rate rests on the assumed further step, and would be higher if that is quicker.", "vibrations": "calculated and estimated", "over_its_transition_state_from_the_bound_molecule": {"log10_prefactor_per_second_at_250_C": 11.0, "log10_rate_constant_per_second": {"r²SCAN+rVV10": [1.5, 3.3, 4.6, 5.5], "rev-vdW-DF2": [-1.1, 1.2, 2.8, 3.9], "optB88-vdW": [-0.8, 1.5, 3.0, 4.1], "HSE06-D3(BJ)": [5.6, 6.7, 7.4, 7.9], "spread": [6.7, 5.5, 4.6, 4.0]}}, "log10_rate_per_site_per_second_if_it_were_the_only_reaction": {"rev-vdW-DF2": [-8.2, -9.1, -9.8, -10.2], "optB88-vdW": [-5.7, -7.1, -8.0, -8.7], "HSE06-D3(BJ)": [-4.8, -6.4, -7.4, -8.2]}}, {"equation": "Ge–H* + MoF₆ → Ge–F* + MoHF₅", "vibrations": "calculated and estimated", "over_its_transition_state_from_the_bound_molecule": {"log10_prefactor_per_second_at_250_C": 11.2, "log10_rate_constant_per_second": {"r²SCAN+rVV10": [-0.4, 1.8, 3.3, 4.4], "rev-vdW-DF2": [-0.9, 1.4, 3.0, 4.1], "optB88-vdW": [-1.1, 1.2, 2.8, 4.0], "HSE06-D3(BJ)": [-0.1, 2.0, 3.5, 4.6], "spread": [1.0, 0.8, 0.7, 0.6]}}, "log10_rate_per_site_per_second_if_it_were_the_only_reaction": {"r²SCAN+rVV10": [-6.1, -4.2, -3.2, -2.7], "rev-vdW-DF2": [-6.0, -4.6, -3.7, -3.1], "optB88-vdW": [-5.7, -3.7, -2.6, -2.1], "HSE06-D3(BJ)": [-4.9, -3.9, -3.2, -2.7], "spread": [1.2, 0.9, 1.1, 1.0]}}, {"equation": "Si–H* + MoF₆ → Si–MoF₅* + HF", "vibrations": "calculated and estimated", "over_its_transition_state_from_the_bound_molecule": {"log10_prefactor_per_second_at_250_C": 12.3, "log10_rate_constant_per_second": {"r²SCAN+rVV10": [-0.7, 1.8, 3.5, 4.7], "rev-vdW-DF2": [-2.7, 0.2, 2.1, 3.5], "optB88-vdW": [-3.1, -0.1, 1.9, 3.3], "HSE06-D3(BJ)": [4.2, 5.8, 6.8, 7.6], "spread": [7.3, 5.9, 4.9, 4.3]}}, "log10_rate_per_site_per_second_if_it_were_the_only_reaction": {"r²SCAN+rVV10": [-5.1, -3.9, -3.0, -2.3], "rev-vdW-DF2": [-7.4, -5.7, -4.5, -3.7], "optB88-vdW": [-5.7, -4.3, -3.4, -2.7], "HSE06-D3(BJ)": [-0.5, -0.1, 0.1, 0.3], "spread": [5.6, 4.6, 4.0]}}, {"equation": "Ge–H* + MoF₆ → Ge–MoF₅* + HF", "vibrations": "calculated and estimated", "over_its_transition_state_from_the_bound_molecule": {"log10_prefactor_per_second_at_250_C": 11.0, "log10_rate_constant_per_second": {"r²SCAN+rVV10": [-5.7, -2.5, -0.3, 1.2], "rev-vdW-DF2": [-5.9, -2.7, -0.5, 1.1], "optB88-vdW": [-6.6, -3.3, -1.0, 0.7], "HSE06-D3(BJ)": [-5.5, -2.4, -0.2, 1.3], "spread": [1.1, 0.9, 0.8, 0.6]}}, "log10_rate_per_site_per_second_if_it_were_the_only_reaction": {"r²SCAN+rVV10": [-10.1, -8.2, -6.8, -5.8], "rev-vdW-DF2": [-10.6, -8.6, -7.1, -6.1], "optB88-vdW": [-9.2, -7.5, -6.2, -5.3], "HSE06-D3(BJ)": [-10.3, -8.3, -5.9]}}]}, "notes_on_the_results": {"doubts": ["In r²SCAN+rVV10 both the bound molecule and the face have gained spin, so an electron has probably moved between them, and the binding includes that.", "D3's coefficients for Mo switch near these structures, by a step of about 0.08 eV for each such atom, so HSE06-D3(BJ)'s values are less sure."]}, "run_times": ["relaxations with a learned potential, and not DFT, 2 runs (87 atoms): 1 to 41 s each on one shared H100.", "anneals by molecular dynamics, and relaxations with a learned potential, and not DFT, 6 runs (80 to 87 atoms): 40 to 60 s each on one shared H100.", "search for poses with the learned potential PET-MAD-S 1.6.0 and D3 (87 atoms): 785 s on 16 vCPUs (AMD EPYC).", "r²SCAN+rVV10 relaxation in our DFT code, with the learned potential PET-MAD choosing the steps, 30 runs (80 to 87 atoms): 49 to 6,391 s each on 16 vCPUs (AMD EPYC, Intel Xeon).", "r²SCAN+rVV10 single point in our DFT code, with a search for lower electronic states, 71 runs (80 to 87 atoms): 98 to 3,601 s each on 16 vCPUs (AMD EPYC, Intel Xeon).", "r²SCAN+rVV10 relaxation of a molecule in our DFT code, with the learned potential PET-MAD choosing the steps, 5 runs (2 to 7 atoms): 11 to 62 s each on 8 vCPUs (AMD EPYC, Intel Xeon).", "r²SCAN+rVV10 single point of a molecule in our DFT code, with a search for lower electronic states, 5 runs (2 to 7 atoms): 17 to 66 s each on 8 vCPUs (AMD EPYC, Intel Xeon).", "search for the step's paths with the learned potential PET-MAD and D3(BJ), 5 runs (87 atoms): 2,528 to 6,428 s each on 16 vCPUs (AMD EPYC).", "first guesses at the step's saddles with the learned potential PET-MAD and D3(BJ), 5 runs (87 atoms): 191 to 311 s each on 16 vCPUs (AMD EPYC, Intel Xeon).", "searches for saddles and their ends with a learned potential, and not DFT, 15 runs (87 atoms): 15 to 707 s each on one shared H100.", "checks of the proposed structures with the learned potential PET-MAD and D3(BJ), 5 runs (87 atoms): 91 to 1,573 s each on 8 vCPUs (AMD EPYC, Intel Xeon).", "r²SCAN+rVV10 search for saddles and their ends in our DFT code, with the learned potential PET-MAD choosing the steps, 8 runs (87 atoms): 1,170 to 18,338 s each on 32 vCPUs (AMD EPYC, Intel Xeon).", "rev-vdW-DF2 single point of a molecule in our DFT code, with a search for lower electronic states, 5 runs (2 to 7 atoms): 10 to 23 s each on 8 vCPUs (AMD EPYC, Intel Xeon).", "optB88-vdW single point of a molecule in our DFT code, with a search for lower electronic states, 5 runs (2 to 7 atoms): 10 to 26 s each on 8 vCPUs (AMD EPYC, Intel Xeon).", "HSE06-D3(BJ) single point of a molecule in our DFT code, with a search for lower electronic states (7 atoms): 9 s on one H200.", "HSE06-D3(BJ) single point of a molecule in our DFT code, with a search for lower electronic states, 4 runs (2 to 7 atoms): 10 to 32 s each on 8 vCPUs (AMD EPYC, Intel Xeon).", "rev-vdW-DF2 single point in our DFT code, with a search for lower electronic states, 6 runs (80 to 87 atoms): 125 to 479 s each on 16 vCPUs (AMD EPYC, Intel Xeon).", "optB88-vdW single point in our DFT code, with a search for lower electronic states, 6 runs (80 to 87 atoms): 104 to 323 s each on 16 vCPUs (AMD EPYC, Intel Xeon).", "HSE06-D3(BJ) single point in our DFT code, with a search for lower electronic states, 5 runs (80 to 87 atoms): 501 to 2,424 s each on 16 vCPUs (AMD EPYC, Intel Xeon).", "rev-vdW-DF2 single points on 4 structures in our DFT code, with a search for lower electronic states, 3 runs (87 atoms): 706 to 1,266 s each on 16 vCPUs (AMD EPYC, Intel Xeon).", "optB88-vdW single points on 4 structures in our DFT code, with a search for lower electronic states, 3 runs (87 atoms): 531 to 918 s each on 16 vCPUs (AMD EPYC, Intel Xeon).", "HSE06-D3(BJ) single points on 4 structures in our DFT code, with a search for lower electronic states, 3 runs (87 atoms): 4,061 to 10,938 s each on 16 vCPUs (AMD EPYC, Intel Xeon).", "r²SCAN+rVV10 search near a path's top in our DFT code, with the learned potential PET-MAD choosing the steps, 3 runs (87 atoms): 732 to 1,927 s each on 16 vCPUs (AMD EPYC, Intel Xeon).", "rev-vdW-DF2 single points on 6 structures in our DFT code, with a search for lower electronic states (87 atoms): 3,086 s on 16 vCPUs (Intel Xeon).", "optB88-vdW single points on 6 structures in our DFT code, with a search for lower electronic states (87 atoms): 1,069 s on 16 vCPUs (AMD EPYC).", "HSE06-D3(BJ) single points on 6 structures in our DFT code, with a search for lower electronic states (87 atoms): 18,343 s on 16 vCPUs (Intel Xeon).", "search for the lowest product with the learned potential PET-MAD and D3(BJ) (87 atoms): 284 s on 16 vCPUs (Intel Xeon).", "a run of our DFT code that needed more memory (87 atoms): 1,670 s on 16 vCPUs (AMD EPYC).", "HSE06-D3(BJ) single point in our DFT code, with a search for lower electronic states (87 atoms): 2,121 s on 32 vCPUs (Intel Xeon).", "r²SCAN+rVV10 search for saddles and their ends in our DFT code, with the learned potential PET-MAD choosing the steps, 2 runs (87 atoms): 2,619 to 20,231 s each on 16 vCPUs (AMD EPYC).", "r²SCAN+rVV10 force constants by finite differences in our DFT code, 10 runs (80 to 87 atoms): 167 to 3,432 s each on 16 vCPUs (AMD EPYC, Intel Xeon).", "r²SCAN+rVV10 force constants by finite differences in our DFT code, 2 runs (7 atoms): 148 to 161 s each on 8 vCPUs (AMD EPYC)."]}